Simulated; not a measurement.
{"material": "amorphous Sn₆₅In₂₈Ga₇ oxide", "nominal_atomic_percent": {"Ga": 2.48, "In": 9.91, "O": 64.6, "Sn": 23.01}, "how_its_cells_were_made": "The learned potential PET-MAD-S 1.6 cooled 6 melts of about 100 atoms (starting temperature 3300 to 4000 K) at 73 to 240 K/ps, with its pressure corrected to DFT's, to 45% of their starting temperature, and then to 300 K in a few ps. VASP, in r²SCAN+rVV10 without spin, then relaxed each glass's atoms and volume at 0 K. Springs kept the hot anions from pairing. So fast a quench leaves more disorder than a real glass has, and the composition may really crystallise or unmix.", "cells": 6, "density": {"method": "The volume that VASP's r²SCAN+rVV10 gave after the learned potential's quench.", "known_error": "It was 4% from the measured density (root mean square) in 45 oxide glasses and dense films.", "g_per_cm3": 6.57}, "thermal_conductivity": {"method": "Calculated by the harmonic theory of Allen and Feldman, in r²SCAN+rVV10 without spin, by our plane-wave PAW DFT code. That relaxed each cell's atoms again at its volume, to 0.003 eV/Å, and found its force constants by perturbation theory, at 500 eV and Γ. They were interpolated to 4×4×4 wavevectors, with the long-ranged forces of the Born charges. A mode's diffusivity sums its couplings to the others by the heat flux, and we gave that sum's delta function a Gaussian's standard deviation of 1.1 meV, which is four spacings of the lower half of the modes. The modes have Bose–Einstein statistics, and the structure is frozen at every temperature. Anharmonicity, the long free paths of sound waves, any electrons' heat and a film's interfaces are left out.", "known_error": "It usually reads low, and it failed its check on films. For about 55 bulk oxide glasses at room temperature, it gave a median 0.8 of the measured value, and 0.65 to 1.1 for eight in ten. About a quarter of those were measured as diffusivities, which we multiplied by our own heat capacities. For 19 oxide and nitride films the median was 0.8 too, but that range was 0.5 to 1.6, and it predicted the changes between one laboratory's films no better than assuming none. In–Zn and In–Ga–Zn oxides read 0.45 to 0.75, and no oxide of Hf or Zr could be checked. Other temperatures are nearly unchecked, and the cold values can be much lower still, as Si₃N₄'s was at 100 K.", "numerical_tests": "In tests on three to fourteen oxide cells each, other k-points, a higher cutoff or HSE06 moved the value at 300 K by under 2%. Twice the atoms moved Al₂O₃'s by 2%, and SiO₂'s by −1 ± 8%. VASP's force constants, with our own sum, agreed within 3% in two cells.", "cautions": ["Some of these results are doubtful; see the notes after them."], "at_300_k_w_per_m_k": 0.815, "its_standard_error_over_the_cells": 0.009, "by_cell_at_300_k_w_per_m_k": {"1": 0.808, "2": 0.85, "3": 0.781, "4": 0.809, "5": 0.814, "6": 0.829}, "thermal_diffusivity_at_300_k_mm2_per_s": 0.332, "by_temperature_w_per_m_k": {"100 K": 0.445, "150 K": 0.59, "200 K": 0.693, "250 K": 0.765, "300 K": 0.815, "400 K": 0.877, "500 K": 0.911, "600 K": 0.932}, "notes_on_the_results": {"cautions": ["In cells 1 and 5, some interpolated modes away from Γ are imaginary, and are left out.", "In cell 5, halving or doubling the Gaussian changes the value at 100 K by 15%."]}}, "minimum_thermal_conductivity": {"method": "Cahill and Pohl's formula, for comparison, with the speeds of sound from Voigt's averages of VASP's r²SCAN+rVV10 elastic constants. For those a learned potential proposed how the ions follow a strain.", "known_error": "For about 75 oxides and nitrides, the value at 300 K was a median 1.0 times the measured one, and 0.7 to 1.6 for eight in ten. Such cells' Young's moduli average about a fifth under the measured ones, so the speeds are probably a tenth low.", "longitudinal_and_transverse_speeds_km_per_s": [5.19, 2.65], "at_300_k_w_per_m_k": 0.95, "at_high_temperature_w_per_m_k": 1.1}, "thermodynamics": {"method": "Our harmonic sums over the same r²SCAN+rVV10 modes of our DFT code, at constant volume.", "known_error": "They weren't checked against measurements. They leave out anharmonicity, expansion, the glass transition and the configurational entropy.", "heat_capacity_j_per_g_k": {"100 K": 0.159, "150 K": 0.236, "200 K": 0.296, "250 K": 0.341, "300 K": 0.374, "400 K": 0.416, "500 K": 0.44, "600 K": 0.454}, "vibrational_entropy_at_300_k_j_per_k_and_mole_of_atoms": 20.3, "zero_point_energy_mev_per_atom": 67.0}, "vibrations": {"method": "Our sums over the same harmonic r²SCAN+rVV10 modes and Allen–Feldman diffusivities of our DFT code, with the cells pooled. A participation ratio is 1 where all atoms share a mode's energy equally.", "known_error": "They weren't checked against measurements. In four cells of various glasses, VASP's wavenumbers agreed within about 5 cm⁻¹ (root mean square). So small a cell describes the lowest band poorly, and overstates a localised mode's participation ratio.", "columns": ["per cent of the modes", "their mean diffusivity in mm²/s", "per cent of the conductivity at 300 K", "their mean participation ratio at Γ", "per cent of the infrared intensity at Γ, by the Born charges of every cell"], "by_wavenumber_per_cm": {"0 to 50": [1.5, 1.027, 6.3, 0.15, 0.2], "50 to 100": [7.8, 0.507, 15.5, 0.25, 1.1], "100 to 150": [10.3, 0.445, 17.6, 0.31, 2.1], "150 to 200": [9.7, 0.407, 14.7, 0.38, 4.0], "200 to 250": [9.3, 0.321, 10.8, 0.39, 6.5], "250 to 300": [8.3, 0.247, 7.0, 0.37, 8.7], "300 to 350": [6.4, 0.212, 4.4, 0.32, 7.7], "350 to 400": [5.1, 0.192, 3.0, 0.26, 8.9], "400 to 450": [5.8, 0.239, 3.9, 0.24, 11.3], "450 to 500": [6.3, 0.278, 4.6, 0.27, 13.4], "500 to 550": [6.2, 0.264, 3.9, 0.28, 11.7], "550 to 600": [5.9, 0.25, 3.2, 0.26, 9.3], "600 to 650": [5.6, 0.222, 2.5, 0.23, 6.0], "650 to 700": [5.0, 0.188, 1.7, 0.18, 4.2], "700 to 750": [3.8, 0.111, 0.7, 0.11, 2.7], "750 to 800": [2.2, 0.054, 0.2, 0.05, 1.6], "800 to 850": [0.7, 0.019, 0.0, 0.02, 0.4], "850 to 900": [0.1, 0.004, 0.0, 0.01, 0.1]}}, "dielectric_response": {"method": "Perturbation theory in r²SCAN+rVV10 by our DFT code, on a shifted 2×2×2 mesh, with the ions' part from the harmonic modes at Γ. One soft mode can dominate that part in a cell, so these are medians over every cell.", "known_error": "These weren't themselves checked against measurements. In 356 oxide cells both constants were a median 2% above those of a method in VASP, whose static constant erred by about 25% against measured oxides. That one was 1.6 to 1.8 times too high for five of nine films with much La or Zr, and only 0.4 to 0.6 of the four highest measured constants, those of Nb₂O₅, SrTa₂O₆, LaLuO₃ and a bismuth borate.", "electronic_dielectric_constant": 4.31, "static_dielectric_constant": 16.5, "mean_born_charges_e": {"Ga": 3.09, "In": 3.35, "O": -2.08, "Sn": 4.08}}, "notes_on_the_results": {"remarks": ["1 of the 6 melts showed Bragg peaks at first, and ended amorphous only when cooled again, faster."]}, "run_times": ["r²SCAN+rVV10 relaxation, perturbation theory with a field and Allen–Feldman sums in our DFT code, 6 runs (99 to 104 atoms): 604 to 936 s each on 16 vCPUs (AMD EPYC)."]}